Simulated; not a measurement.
{"formula": "CaBe13", "space_group": "Fm-3c", "property": "plasma frequency and Fermi velocity", "method": {"name": "r²SCAN", "program": "The DFT code and BoltzTraP2 26.3.1", "known_error": "In our tests on 28 metals, its plasma frequencies missed the measured ones by 13% in the median and were mostly too high, most of all in the magnets Fe and FeSn, at 1.7 and 2.6 times the measured."}, "notes": ["BoltzTraP2 interpolated the bands from 455 irreducible k-points. The sums over the Fermi surface are at 300 K, without spin–orbit coupling. The plasma frequency is Drude's, unscreened. All electrons are taken to have one mean free path λ, which isn't calculated. Correlations that make electrons heavier are left out."], "values": {"plasma_frequency_eV": 3.05, "rms_fermi_velocity_1e5_m_per_s": 5.7, "resistivity_times_mean_free_path_1e-16_ohm_m2": 31.3}, "structure": {"cell": {"a": 10.247}, "sites": [["Ca", "8a", 0.25, 0.25, 0.25], ["Be", "8b", 0, 0, 0], ["Be", "96i", 0, 0.1119, 0.1766]], "relaxed_in": "r²SCAN", "starting_structure": "a calculated one from the Materials Project"}, "ground_state": {"method": "r²SCAN", "program": "dft", "energy_above_hull_meV_per_atom": 0, "magnetic_order": "none"}, "notes_on_the_results": {"notes": ["On their own k-mesh, these sums have 0.11 states per eV and atom at the Fermi level."]}, "run_times": {"this_property": ["r²SCAN single point with band energies, 9 runs (28 atoms, 6×6×6 k-mesh): from 6 s (bands at 20 k-points) to 20 s (bands at 320 k-points) on 16 vCPUs (AMD EPYC), summing to 2.0 min.", "BoltzTraP2, band interpolation and Boltzmann transport, 5 runs (28 atoms): from 6 s (4 bands, 20 irreducible k-points) to 12 s (6 bands, 455 irreducible k-points) on 4 vCPUs (AMD EPYC), summing to 40 s.", "Together these used 35 vCPU-minutes."]}}